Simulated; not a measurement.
{"formula": "MoN2", "space_group": "P6_3/mmc", "property": "point defect", "of": {"defect": "interstitial H"}, "method": {"name": "r²SCAN supercell at one k-point, searched from several starting structures in PBEsol, corrected for its size, and set against HSE06's band edges", "program": "VASP 6.6.1, with our DFT code for the band edges and the permittivity, and pydefect 0.10.1 for the correction", "known_error": "Hydrogen's levels were 0.07 eV from measured ones on average in eight semiconductors; formation energies were 0.5 eV off for Schottky and Frenkel pairs, nearly all in halides, and a like calculation of neutral oxygen vacancies was 0.8 eV off."}, "notes": ["Charges from +3 to −1 were calculated, in a supercell of 72 atoms whose images lie 9.7 Å apart. There, at one mean-value k-point, away from Γ, VASP relaxed 17 defect structures with PBEsol, and then, with r²SCAN, the best at each charge that the defect held. A relaxation stops, often at its first step in the second functional, once it is predicted to gain under 4 meV more in the first or 8 meV in the second, and that gain is counted. One that runs out of steps may have up to 50 meV left. The size correction (after Kumagai and Oba) uses a static permittivity of 13.0 to 17.4 by axis.", "H₂ is taken as no richer than at 1000 K and 1 bar, and all else is at 0 K.", "Only the nearest neighbours are listed, so longer bonds may be left out.", "The remaining notes are on the crystal's structure and ground state.", "The gap in r²SCAN is typically 20 to 30% too narrow, by our tests."], "values": {"host_band_gap_eV": 1.58, "stable_charges": [1, 0], "transition_levels": [{"charges": "+1/0", "above_valence_band_eV": 1.52, "below_conduction_band_eV": 0.05, "kind": "shallow donor"}], "formation_energy_with_fermi_level_at_valence_band_top_eV": {"+1": 2.28, "0": 3.8, "-1": 5.88}, "formation_energy_with_fermi_level_in_mid_gap_eV": 3.07, "growth_for_these_energies": {"favours_the_defect": "most", "chemical_potentials_from_elements_at_0_K_eV": {"H": -0.71}, "in_equilibrium_with": ["H₂ gas at 1000 K and 1 bar"]}}, "structure": {"cell": {"a": 2.912, "c": 7.715}, "sites": [["Mo", "2c", "1/3", "2/3", 0.25], ["N", "4e", 0, 0, 0.0893]], "relaxed_in": "r²SCAN", "starting_structure": "a calculated one from the Open Quantum Materials Database"}, "ground_state": {"method": "r²SCAN", "program": "our DFT code", "energy_above_hull_meV_per_atom": 32, "magnetic_order": "none"}, "notes_on_the_results": {"notes": ["Aligned by the mean electrostatic potential, HSE06's valence-band top lies 0.30 eV below r²SCAN's, and its conduction-band bottom 0.06 eV above r²SCAN's, whose gap is 1.23 eV with the supercell's settings. Unless it is said below, a deep level stays put while those edges move, so its depth changes by that edge's shift.", "The level (+1/0) is shallow: no deeper state of its electron was found by a search that began in PBEsol, and a hydrogen-like model with a calculated band mass of 0.98 free-electron masses binds it by roughly 0.054 eV. No negative state was found to be stable in the gap (though the crossing (+1/−1) lies only 0.22 eV inside the conduction band).", "At a charge of +1, it has 3 Mo at 1.72 Å and 3 N at 2.09 Å.", "At a charge of −1 it or the atoms near it can rearrange, but the best such structure that was found misses being stable by 0.50 eV where it comes nearest: it has 1 Mo at 1.58 Å and 3 N at 1.80 to 1.86 Å."]}, "run_times": {"this_property": ["Our DFT code, r²SCAN single point (6 atoms, 192 k-points): 5 s on 4 vCPUs (AMD EPYC).", "Our DFT code, HSE06 single point (6 atoms, 324 k-points): 10 s on 16 vCPUs (AMD EPYC).", "Our DFT code, r²SCAN single point with band energies (6 atoms, 400 k-points, bands at 4 k-points): 5 s on 4 vCPUs (AMD EPYC).", "Our DFT code, r²SCAN DFPT Γ-point phonons, permittivity and Born charges with their ground state (6 atoms, 484 k-points, further k-points of its own for the field's response): 13 s on 16 vCPUs (AMD EPYC).", "pydefect, finite-size charge corrections, 17 runs: 2 s each on 4 vCPUs (Intel Xeon), summing to 34 s.", "Its runs, timed or not, include those on the perfect crystal, and any on an element, but not those behind its hull of competing phases."]}}